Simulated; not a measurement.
{"formula": "Ti5VN3", "space_group": "Cmmm", "property": "electric field gradients and quadrupole couplings", "method": {"name": "r²SCAN", "program": "dft", "known_error": "In our tests on 74 crystals, none a known magnet or with a U, 83 quadrupole couplings lay typically 10% from the measured ones, but small ones can be far off, and in four salts with nearly degenerate d orbitals Fe's Mössbauer splittings were mostly 1.6 to 3 times too large."}, "notes": ["The gradients are for atoms at rest. Vzz is the tensor's principal value of largest size. A coupling is the size of eQVzz/h, for the isotope's tabulated quadrupole moment Q (Stone, IAEA, INDC(NDS)-0833, 2021). A site's number counts its element's sites in the structure's order.", "The gradients are those of the magnetic state, whose order, uneven filling of the orbitals or slight distortion can give a site a gradient or an asymmetry that the structure's symmetry forbids. Where it makes a site's atoms differ, the largest is given. An NQR line leaves out the hyperfine field of that order, which would split it.", "The remaining notes are on the crystal's structure and ground state.", "r²SCAN can give a metal moments that are too large, or that the real one lacks, and can choose the wrong order."], "caution": "Some of these results are doubtful; see the notes after them.", "structure": {"cell": {"a": 6.966, "b": 20.568, "c": 3.01}, "sites": [["Ti", "4g", 0.2974, 0, 0], ["Ti", "4j", 0, 0.0677, 0.5], ["Ti", "4j", 0, 0.2668, 0.5], ["Ti", "8p", 0.2054, 0.1648, 0], ["V", "4j", 0, 0.4021, 0.5], ["N", "2a", 0, 0, 0], ["N", "2c", 0.5, 0, 0.5], ["N", "4i", 0, 0.3358, 0], ["N", "4j", 0, 0.167, 0.5]], "relaxed_in": "r²SCAN", "starting_structure": "a calculated one from the Alexandria database"}, "values": {"sites": {"Ti1": {"Vzz_1e21_V_per_m2": 4.66, "asymmetry": 0.64, "isotope": "49Ti", "quadrupole_coupling_size_MHz": 27.8, "highest_NQR_line_MHz": 5.71}, "Ti2": {"Vzz_1e21_V_per_m2": 6.24, "asymmetry": 0.63, "isotope": "49Ti", "quadrupole_coupling_size_MHz": 37.3, "highest_NQR_line_MHz": 7.65}, "Ti3": {"Vzz_1e21_V_per_m2": 5.28, "asymmetry": 0.77, "isotope": "49Ti", "quadrupole_coupling_size_MHz": 31.5, "highest_NQR_line_MHz": 6.33}, "Ti4": {"Vzz_1e21_V_per_m2": 4.89, "asymmetry": 0.85, "isotope": "49Ti", "quadrupole_coupling_size_MHz": 29.2, "highest_NQR_line_MHz": 5.77}, "V": {"Vzz_1e21_V_per_m2": 2.56, "asymmetry": 0.32, "Vzz_axis": "along a", "isotope": "51V", "quadrupole_coupling_size_MHz": 3.22, "highest_NQR_line_MHz": 0.683}, "N1": {"Vzz_1e21_V_per_m2": -0.48, "asymmetry": 0.31, "isotope": "14N", "quadrupole_coupling_size_MHz": 0.237, "highest_NQR_line_MHz": 0.196}, "N2": {"Vzz_1e21_V_per_m2": -0.68, "asymmetry": 0.93, "isotope": "14N", "quadrupole_coupling_size_MHz": 0.335, "highest_NQR_line_MHz": 0.329}, "N3": {"Vzz_1e21_V_per_m2": -0.9, "asymmetry": 0.22, "isotope": "14N", "quadrupole_coupling_size_MHz": 0.447, "highest_NQR_line_MHz": 0.36}, "N4": {"Vzz_1e21_V_per_m2": -0.43, "asymmetry": 0.77, "isotope": "14N", "quadrupole_coupling_size_MHz": 0.213, "highest_NQR_line_MHz": 0.2}}}, "ground_state": {"method": "r²SCAN", "program": "dft", "energy_above_hull_meV_per_atom": 40, "magnetic_order": "antiferromagnetic"}, "notes_on_the_results": {"notes": ["By Löwdin's projections, V's d orbitals hold 3.88 electrons, and dxy + dx²−y² − (dxz + dyz)/2 − dz² is −0.20, with z along the axis of Vzz. These counts move charge from anions to cations, so they compare only between sites with like neighbours, and to about 0.03 electron. A positive imbalance makes Vzz more positive, but uneven p orbitals, which aren't counted, often outweigh it.", "At Ti1, Ti2, Ti3, Ti4, N1, N2, N3 and N4, a coarser mesh of k-points may change the gradient by up to a quarter, or by 0.04 × 10²¹ V/m² where it is small.", "Where the asymmetry is near 1, Vzz's sign and axis say little.", "The remaining notes are on the crystal's structure and ground state.", "In its magnetic order, a distortion strains the crystal by up to 0.4% and shifts atoms by up to 0.04 Å, which is averaged out in the structure that is given."]}, "run_times": {"this_property": ["r²SCAN single point with electric field gradients, 2 runs (36 atoms, spin-polarised): 85 s (120 k-points) and 1.9 min (240 k-points) on 16 vCPUs (Intel Xeon).", "r²SCAN single point (36 atoms, 216 k-points, spin-polarised): 4.0 min on 16 vCPUs (Intel Xeon).", "Together these used 1.9 vCPU-hours."]}}